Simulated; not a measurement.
{"formula": "YNi2Al5", "space_group": "Immm", "property": "plasma frequency and Fermi velocity", "method": {"name": "r²SCAN", "program": "The DFT code and BoltzTraP2 26.3.1", "known_error": "In our tests on 28 metals, its plasma frequencies missed the measured ones by 13% in the median and were mostly too high, most of all in the magnets Fe and FeSn, at 1.7 and 2.6 times the measured."}, "notes": ["BoltzTraP2 interpolated the bands from 268 irreducible k-points. The sums over the Fermi surface are at 300 K, without spin–orbit coupling. The plasma frequency is Drude's, unscreened. All electrons are taken to have one mean free path λ, which isn't calculated. Correlations that make electrons heavier are left out."], "values": {"plasma_frequency_eV": 5.08, "rms_fermi_velocity_1e5_m_per_s": 7.51, "resistivity_times_mean_free_path_1e-16_ohm_m2": 14.9, "lowest_plasma_frequency_eV": 4.91, "highest_plasma_frequency_eV": 5.25, "resistivity_times_mean_free_path_along_best_axis_1e-16_ohm_m2": 14.0, "resistivity_times_mean_free_path_along_worst_axis_1e-16_ohm_m2": 16.1}, "structure": {"cell": {"a": 3.898, "b": 7.054, "c": 9.39}, "sites": [["Y", "2a", 0, 0, 0], ["Ni", "4j", 0.5, 0, 0.2562], ["Al", "2d", 0.5, 0, 0.5], ["Al", "8l", 0, 0.1892, 0.3418]], "relaxed_in": "r²SCAN", "starting_structure": "a calculated one, made by putting other elements into a structure from the Materials Project or the Crystallography Open Database and relaxing it with the learned potential PET-OMat"}, "ground_state": {"method": "r²SCAN", "program": "dft", "energy_above_hull_meV_per_atom": 10, "magnetic_order": "none"}, "notes_on_the_results": {"notes": ["The plasma frequency is 5.25 eV along a, 5.09 along c and 4.91 along b, with a root mean square of 5.08. On their own k-mesh, these sums have 0.28 states per eV and atom at the Fermi level.", "The resistivity times λ is 14.0 × 10⁻¹⁶ Ω m² along a, 14.9 along c and 16.1 along b, with a harmonic mean of 14.9."]}, "run_times": {"this_property": ["r²SCAN single point with band energies (8 atoms, 360 k-points, bands at 106 k-points): 11 s on 4 vCPUs (AMD EPYC).", "r²SCAN single point with band energies, 2 runs (8 atoms, 360 k-points): 9 s (bands at 320 k-points) and 10 s (bands at 268 k-points) on 16 vCPUs (AMD EPYC).", "BoltzTraP2, band interpolation and Boltzmann transport, 2 runs (8 atoms, 5 bands): 8 s (106 irreducible k-points) and 11 s (268 irreducible k-points) on 4 vCPUs (AMD EPYC).", "Together these used 7.1 vCPU-minutes."]}}